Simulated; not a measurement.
{"formula": "C18H20N2NiO4", "space_group": "P-1", "property": "band gap under pressure", "method": {"name": "r²SCAN+rVV10, from cells of slightly less and more volume with the shape and atoms relaxed, at 0 K", "program": "dft", "known_error": "In our tests of r²SCAN on nine mostly stiff crystals without moments, the gap's dE/d ln V was on average 1.0 eV from the measured one and its dE/dP 7 meV per GPa, though a soft crystal's error per GPa can be many times that."}, "notes": ["Its molecules, chains or layers are only weakly bound to one another, so the modulus, and any slope per GPa, is rough."], "caution": "Some of these results are doubtful; see the notes after them.", "structure": {"cell": {"a": 6.191, "b": 7.85, "c": 8.48, "alpha": 72.81, "beta": 80.21, "gamma": 85.88}, "sites": [["N", "2i", 0.2089, 0.9093, 0.8563], ["H", "2i", 0.0149, 0.5353, 0.3467], ["H", "2i", 0.0274, 1.0172, 0.7018], ["H", "2i", 0.0684, 0.5642, 0.1298], ["H", "2i", 0.0799, 0.6222, 0.7358], ["H", "2i", 0.2387, 0.3529, 1.0363], ["H", "2i", 0.2842, 0.1836, 0.2592], ["H", "2i", 0.3099, 0.7985, 0.4429], ["H", "2i", 0.3371, 0.367, 0.524], ["H", "2i", 0.458, 0.3558, 0.2512], ["H", "2i", 0.5022, 0.8633, 0.6188], ["Ni", "1a", 0, 0, 0], ["C", "2i", 0.0542, 0.4797, 0.7584], ["C", "2i", 0.2639, 0.3733, 0.7789], ["C", "2i", 0.3345, 0.8184, 0.1835], ["C", "2i", 0.3384, 0.319, 0.9317], ["C", "2i", 0.3928, 0.3282, 0.6444], ["C", "2i", 0.3974, 0.8285, 0.88], ["C", "2i", 0.4102, 0.7642, 0.3381], ["C", "2i", 0.4628, 0.7765, 0.0442], ["C", "2i", 0.4524, 0.2135, 0.2622], ["O", "2i", 0.1466, 0.9081, 0.1758], ["O", "2i", 0.1641, 0.9426, 0.6953]], "relaxed_in": "r²SCAN+rVV10", "starting_structure": "a measured one from the Crystallography Open Database"}, "values": {"gap_slope_with_pressure_meV_per_GPa": -31.7, "gap_slope_with_log_volume_eV": 0.39, "least_direct_gap_slope_with_log_volume_eV": 0.37, "hydrostatic_bulk_modulus_GPa": 12.4}, "ground_state": {"method": "r²SCAN+rVV10", "program": "dft", "energy_above_hull_meV_per_atom": 212, "band_gap_eV": 1.76, "magnetic_order": "none"}, "notes_on_the_results": {"notes": ["With 2% less and more volume (steps of 0.02 in ln V), and the shape and atoms relaxed, the pressure changes by +0.27 and −0.22 GPa, which is a bulk modulus of 12.4 GPa. Each 1% of volume changes a by 0.33%, b by 0.25% and c by 0.31%, and the angles too.", "The r²SCAN+rVV10 gap changes by −8 meV when squeezed and by +8 meV when stretched, so dE/d ln V is 0.39 eV and dE/dP is −31.7 meV per GPa.", "The least direct gap changes by −7 meV when squeezed and by +7 meV when stretched, so its dE/d ln V is 0.37 eV and its dE/dP is −30.1 meV per GPa.", "A slope of under 1 eV in the volume is within the method's error, so even its sign is unsure.", "The remaining notes are on the crystal's structure and ground state.", "Its volume ends 7% smaller than in the measured structure from which it began. The calculation leaves out thermal and zero-point expansion.", "In our tests on crystals of molecules, so narrow a gap in r²SCAN+rVV10 was typically 40 to 50% narrower than HSE06's."]}, "run_times": {"this_property": ["r²SCAN+rVV10 relaxation in a fixed cell, 11 runs (45 atoms, 112 k-points): from 27 s (1 step) to 2.6 min (7 steps) on 16 vCPUs, summing to 14 min.", "r²SCAN+rVV10 single point with band energies, 3 runs (45 atoms, bands at 53 k-points): from 13 s to 18 s (both of those: 24 k-points) on 16 vCPUs (Intel Xeon), summing to 48 s.", "Together these used 4.0 vCPU-hours."]}}